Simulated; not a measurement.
{"formula": "Cu3SbSe3", "space_group": "Pnma", "property": "phonon spectrum", "method": {"name": "harmonic phonons by finite displacements in r²SCAN", "program": "The DFT code for the forces and phonopy 4.13 for the interpolation, with our own scripts for the force constants and sums", "known_error": "In our tests of r²SCAN on insulators without moments, the highest optical frequency at Γ, without any longitudinal shift, was typically 1.3% from the measured one (91 crystals) and the entropy at 298 K 1.2% (62), with nine in ten within about 6 and 4%, but one soft polar mode was 30% too low."}, "notes": ["The force constants are from frozen waves at 8 distinct wavevectors, on a superlattice that is at least 13 Å across.", "The LO–TO splitting is from Born charges and ε∞ found by perturbation theory with r²SCAN.", "The sums over the modes are given whether or not the crystal survives to each temperature, and leave out anharmonicity and thermal expansion.", "An instability between the calculated wavevectors could be missed, as could a weak one to a uniform strain.", "The Debye temperature is that of a Debye spectrum with the same mean frequency, and can lie far from the usual one, which rests on the sound waves.", "The dispersion's lines are in the reciprocal axes of the conventional cell, and run from Γ up to the wave that doubles the primitive cell. A point with * is interpolated, which is least sure for the lowest branches, and can make a real mode imaginary. At ζ = 0 the longitudinal modes have their shift for that direction.", "Wavevectors q are in the reciprocal axes of the conventional cell.", "The values leave out spin–orbit coupling.", "The remaining notes are on the crystal's structure and ground state.", "r²SCAN puts Cu's and Ag's filled d levels too high, so such a compound's gap is typically 0.6 to 1.1 eV too narrow, and can close."], "structure": {"cell": {"a": 8.017, "b": 10.604, "c": 6.829}, "sites": [["Cu", "4c", 0.209, 0.25, 0.0532], ["Cu", "8d", 0.1034, 0.0508, 0.2269], ["Sb", "4c", 0.2472, 0.25, 0.6165], ["Se", "4c", 0.0089, 0.25, 0.3555], ["Se", "8d", 0.1576, 0.0598, 0.8449]], "relaxed_in": "r²SCAN", "starting_structure": "a measured one from the Crystallography Open Database"}, "values": {"has_imaginary_modes": false, "highest_frequency_cm-1": 223, "optical_frequencies_at_gamma_cm-1": [33, 35, 42, 42, 42, 47, 47, 48, 49, 50, 50, 52, 55, 55, 57, 57, 59, 60, 62, 64, 65, 66, 68, 78, 78, 85, 85, 89, 91, 91, 92, 98, 99, 102, 104, 104, 110, 120, 122, 125, 126, 132, 133, 138, 144, 145, 148, 155, 156, 157, 158, 161, 161, 164, 166, 171, 175, 177, 177, 178, 183, 190, 194, 196, 196, 196, 196, 201, 201, 204, 205, 206, 206, 208, 208, 209, 211, 214, 216, 216, 223], "frequencies_at_zone_boundary_cm-1": {"q = (0, 1/2, 0)": [28, 28, 28, 28, 38, 38, 44, 44, 46, 46, 46, 46, 53, 53, 55, 55, 58, 58, 60, 60, 61, 61, 64, 64, 66, 66, 75, 75, 85, 85, 86, 86, 93, 93, 97, 97, 98, 98, 111, 111, 120, 120, 125, 125, 131, 131, 144, 144, 150, 150, 153, 153, 155, 155, 160, 160, 169, 169, 172, 172, 178, 178, 185, 185, 196, 196, 196, 196, 197, 197, 199, 199, 205, 205, 207, 207, 208, 208, 209, 209, 216, 216, 220, 220], "q = (1/2, 0, 1/2)": [30, 30, 36, 36, 38, 38, 45, 45, 45, 45, 48, 48, 50, 50, 53, 53, 62, 62, 62, 62, 65, 65, 71, 71, 77, 77, 80, 80, 89, 89, 89, 89, 96, 96, 96, 96, 100, 100, 103, 103, 119, 119, 122, 122, 124, 124, 138, 138, 151, 151, 152, 152, 157, 157, 158, 158, 167, 167, 175, 175, 179, 179, 181, 181, 187, 187, 191, 191, 195, 195, 198, 198, 208, 208, 210, 210, 212, 212, 214, 214, 215, 215, 219, 219], "q = (1/2, 0, 0)": [30, 30, 35, 35, 38, 38, 41, 41, 46, 46, 51, 51, 51, 51, 55, 55, 62, 62, 62, 62, 64, 64, 66, 66, 71, 71, 81, 81, 87, 87, 90, 90, 92, 92, 96, 96, 100, 100, 107, 107, 119, 119, 119, 119, 129, 129, 137, 137, 145, 145, 150, 150, 159, 159, 166, 166, 170, 170, 174, 174, 175, 175, 183, 183, 187, 187, 194, 194, 198, 198, 199, 199, 205, 205, 206, 206, 210, 210, 215, 215, 216, 216, 220, 220], "q = (0, 1/2, 1/2)": [32, 32, 32, 32, 38, 38, 44, 44, 44, 44, 46, 46, 52, 52, 53, 53, 54, 54, 63, 63, 63, 63, 64, 64, 72, 72, 77, 77, 86, 86, 87, 87, 90, 90, 97, 97, 100, 100, 107, 107, 121, 121, 128, 128, 132, 132, 144, 144, 145, 145, 155, 155, 156, 156, 159, 159, 168, 168, 171, 171, 177, 177, 182, 182, 188, 188, 192, 192, 197, 197, 202, 202, 203, 203, 207, 207, 211, 211, 215, 215, 216, 216, 219, 219], "q = (0, 0, 1/2)": [33, 33, 33, 33, 37, 37, 40, 40, 42, 42, 49, 49, 51, 51, 52, 52, 54, 54, 56, 56, 62, 62, 66, 66, 75, 75, 78, 78, 83, 83, 89, 89, 93, 93, 99, 99, 100, 100, 114, 114, 119, 119, 122, 122, 133, 133, 145, 145, 147, 147, 154, 154, 155, 155, 159, 159, 168, 168, 174, 174, 177, 177, 180, 180, 188, 188, 192, 192, 199, 199, 201, 201, 205, 205, 207, 207, 210, 210, 213, 213, 214, 214, 222, 222], "q = (1/2, 1/2, 1/2)": [33, 33, 33, 33, 43, 43, 43, 43, 47, 47, 47, 47, 52, 52, 52, 52, 63, 63, 63, 63, 67, 67, 67, 67, 79, 79, 79, 79, 87, 87, 87, 87, 98, 98, 98, 98, 104, 104, 104, 104, 114, 114, 114, 114, 132, 132, 132, 132, 154, 154, 154, 154, 156, 156, 156, 156, 170, 170, 170, 170, 181, 181, 181, 181, 190, 190, 190, 190, 198, 198, 198, 198, 207, 207, 207, 207, 213, 213, 213, 213, 217, 217, 217, 217], "q = (1/2, 1/2, 0)": [35, 35, 35, 35, 39, 39, 39, 39, 45, 45, 45, 45, 53, 53, 53, 53, 63, 63, 63, 63, 66, 66, 66, 66, 79, 79, 79, 79, 88, 88, 88, 88, 97, 97, 97, 97, 102, 102, 102, 102, 115, 115, 115, 115, 131, 131, 131, 131, 151, 151, 151, 151, 162, 162, 162, 162, 171, 171, 171, 171, 181, 181, 181, 181, 192, 192, 192, 192, 199, 199, 199, 199, 204, 204, 204, 204, 211, 211, 211, 211, 219, 219, 219, 219]}, "dispersion_cm-1": {"(ζ, 0, 0)": {"ζ = 0": [0, 0, 0, 33, 35, 42, 42, 42, 47, 47, 48, 49, 50, 50, 53, 55, 55, 57, 57, 59, 60, 62, 65, 65, 66, 68, 78, 79, 85, 85, 89, 91, 91, 92, 99, 99, 102, 103, 104, 110, 120, 122, 125, 126, 132, 133, 138, 144, 145, 148, 155, 156, 157, 158, 161, 162, 164, 166, 171, 175, 177, 177, 178, 183, 190, 194, 195, 196, 196, 196, 201, 201, 204, 205, 206, 206, 208, 208, 209, 215, 216, 216, 217, 223], "ζ = 1/4*": [17, 20, 34, 35, 39, 41, 42, 42, 46, 47, 48, 49, 50, 51, 51, 55, 56, 60, 60, 62, 62, 62, 65, 66, 66, 68, 77, 80, 87, 87, 89, 90, 91, 92, 98, 100, 100, 101, 108, 109, 113, 120, 124, 127, 130, 131, 133, 145, 145, 146, 149, 153, 157, 161, 162, 165, 166, 169, 172, 173, 176, 178, 180, 182, 189, 192, 194, 195, 197, 197, 199, 200, 204, 204, 206, 207, 207, 209, 213, 214, 215, 216, 217, 222], "ζ = 1/2": [30, 30, 35, 35, 38, 38, 41, 41, 46, 46, 51, 51, 51, 51, 55, 55, 62, 62, 62, 62, 64, 64, 66, 66, 71, 71, 81, 81, 87, 87, 90, 90, 92, 92, 96, 96, 100, 100, 107, 107, 119, 119, 119, 119, 129, 129, 137, 137, 145, 145, 150, 150, 159, 159, 166, 166, 170, 170, 174, 174, 175, 175, 183, 183, 187, 187, 194, 194, 198, 198, 199, 199, 205, 205, 206, 206, 210, 210, 215, 215, 216, 216, 220, 220]}, "(0, ζ, 0)": {"ζ = 0": [0, 0, 0, 33, 35, 42, 42, 42, 47, 48, 48, 50, 50, 52, 53, 55, 55, 57, 57, 59, 60, 62, 65, 65, 66, 68, 78, 78, 85, 85, 89, 91, 91, 92, 98, 99, 102, 103, 104, 110, 120, 122, 125, 126, 132, 133, 138, 144, 145, 148, 155, 156, 157, 158, 161, 161, 164, 166, 171, 175, 177, 178, 183, 186, 194, 195, 196, 196, 196, 200, 201, 201, 204, 205, 206, 206, 208, 209, 209, 211, 215, 216, 216, 223], "ζ = 1/4*": [15, 15, 29, 35, 36, 37, 42, 43, 45, 46, 47, 47, 52, 53, 53, 54, 55, 56, 59, 59, 61, 61, 64, 64, 66, 70, 76, 82, 85, 86, 86, 87, 91, 94, 98, 98, 99, 101, 101, 118, 119, 122, 123, 126, 130, 132, 140, 145, 148, 149, 153, 155, 156, 158, 159, 161, 167, 167, 172, 174, 178, 178, 184, 186, 194, 195, 196, 196, 197, 198, 199, 202, 202, 206, 206, 206, 208, 208, 209, 210, 216, 216, 216, 222], "ζ = 1/2": [28, 28, 28, 28, 38, 38, 44, 44, 46, 46, 46, 46, 53, 53, 55, 55, 58, 58, 60, 60, 61, 61, 64, 64, 66, 66, 75, 75, 85, 85, 86, 86, 93, 93, 97, 97, 98, 98, 111, 111, 120, 120, 125, 125, 131, 131, 144, 144, 150, 150, 153, 153, 155, 155, 160, 160, 169, 169, 172, 172, 178, 178, 185, 185, 196, 196, 196, 196, 197, 197, 199, 199, 205, 205, 207, 207, 208, 208, 209, 209, 216, 216, 220, 220]}, "(0, 0, ζ)": {"ζ = 0": [0, 0, 0, 33, 35, 42, 42, 42, 47, 47, 48, 49, 50, 50, 53, 55, 55, 57, 57, 59, 60, 65, 65, 65, 66, 68, 78, 78, 85, 85, 89, 91, 91, 92, 98, 99, 102, 103, 104, 110, 120, 122, 126, 129, 132, 133, 138, 144, 145, 148, 156, 157, 158, 160, 161, 161, 166, 169, 171, 175, 177, 177, 178, 183, 190, 194, 195, 196, 196, 196, 201, 201, 204, 205, 206, 206, 208, 208, 209, 211, 216, 216, 220, 223], "ζ = 1/4*": [18, 21, 33, 36, 39, 39, 40, 43, 43, 44, 46, 48, 52, 52, 52, 53, 54, 55, 55, 58, 62, 62, 62, 67, 67, 72, 76, 82, 83, 83, 88, 91, 92, 96, 97, 99, 99, 103, 110, 112, 118, 121, 124, 127, 132, 133, 142, 144, 146, 148, 155, 156, 156, 158, 159, 160, 166, 169, 173, 175, 177, 177, 178, 182, 189, 191, 192, 194, 197, 199, 201, 201, 202, 206, 206, 208, 208, 209, 211, 212, 215, 215, 221, 222], "ζ = 1/2": [33, 33, 33, 33, 37, 37, 40, 40, 42, 42, 49, 49, 51, 51, 52, 52, 54, 54, 56, 56, 62, 62, 66, 66, 75, 75, 78, 78, 83, 83, 89, 89, 93, 93, 99, 99, 100, 100, 114, 114, 119, 119, 122, 122, 133, 133, 145, 145, 147, 147, 154, 154, 155, 155, 159, 159, 168, 168, 174, 174, 177, 177, 180, 180, 188, 188, 192, 192, 199, 199, 201, 201, 205, 205, 207, 207, 210, 210, 213, 213, 214, 214, 222, 222]}}, "density_of_states": {"bin_width_cm-1": 20, "percent_of_modes": [0, 6, 15, 11, 11, 6, 6, 9, 8, 11, 15, 1]}, "mean_frequency_cm-1": 124, "mean_frequency_by_element_cm-1": {"Cu": 107, "Sb": 107, "Se": 145}, "debye_temperature_of_the_mean_frequency_K": 237, "widest_gap_cm-1": 0, "zero_point_energy_meV_per_atom": 23.0, "vibrational_free_energy_meV_per_atom": {"50 K": 22, "100 K": 15, "200 K": -12, "298 K": -50, "600 K": -212, "1000 K": -486}, "vibrational_entropy_J_per_K_mol_atoms": {"50 K": 7.5, "100 K": 18.0, "200 K": 32.8, "298 K": 42.2, "600 K": 59.3, "1000 K": 72.0}, "isochoric_heat_capacity_J_per_K_mol_atoms": {"50 K": 11.2, "100 K": 18.8, "200 K": 23.0, "298 K": 24.1, "600 K": 24.7, "1000 K": 24.9}, "isochoric_specific_heat_at_298_K_J_per_g_K": 0.307, "mean_on_site_force_constant_N_per_m": {"Cu": 55, "Sb": 111, "Se": 115}, "rms_displacement_along_one_axis_at_298_K_Å": {"Cu": 0.16, "Sb": 0.123, "Se": 0.114}, "rms_displacement_along_one_axis_at_0_K_Å": {"Cu": 0.058, "Sb": 0.043, "Se": 0.045}, "rms_displacement_by_axis_at_298_K_Å": {"Cu": {"a": 0.143, "b": 0.14, "c": 0.191}, "Sb": {"a": 0.11, "b": 0.118, "c": 0.138}, "Se": {"a": 0.114, "b": 0.114, "c": 0.115}}}, "measured": ["Measured: standard entropy 311 J/(mol K) (298 K, EMF)."], "ground_state": {"method": "r²SCAN", "program": "dft", "energy_above_hull_meV_per_atom": 31, "magnetic_order": "none"}, "notes_on_the_results": {"notes": ["The optical frequencies at Γ are without the shift of the longitudinal modes, which takes none above the highest.", "The zone's boundary is listed only where a wave doubles the cell. The softest mode there has 41% of its kinetic energy on Cu, 38% on Se and 21% on Sb, and moves the atoms mostly along a. Cu moves furthest.", "The spectrum has no gap wider than 6 cm⁻¹."]}, "run_times": {"this_property": ["r²SCAN single point, 105 runs: from 43 s (28 atoms, 128 k-points) to 8.2 min (56 atoms, 4×4×4 k-mesh) on 16 vCPUs, summing to 6.6 h.", "r²SCAN DFPT permittivity and Born charges with their ground state (28 atoms, 54 k-points, further k-points of its own for the field's response): 4.5 min on 16 vCPUs (AMD EPYC).", "phonopy, phonon spectrum and thermal properties from given force constants (28 atoms): 4 s on 4 vCPUs (AMD EPYC).", "phonopy, phonon density of states from given force constants (28 atoms): 2 s on 4 vCPUs (AMD EPYC).", "phonopy, phonon dispersion from given force constants (28 atoms): 1 s on 4 vCPUs (AMD EPYC).", "Together these used 107 vCPU-hours."]}}